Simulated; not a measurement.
{"formula": "BaCu2GeS4", "space_group": "P3_121", "property": "point defect", "of": {"defect": "Cu vacancy"}, "method": {"name": "HSE06 supercell at one k-point, with the atoms held where r²SCAN left them after a search in PBEsol, and corrected for its size", "program": "VASP 6.6.1, with our DFT code for the band gap and the permittivities, and pydefect 0.10.1 for the correction"}, "notes": ["Charges from +1 to −1 were calculated, in a supercell of 72 atoms whose images lie 10.8 Å apart. There, at one mean-value k-point, away from Γ, VASP relaxed six defect structures with PBEsol, and then, with r²SCAN, the best at each charge that the defect held. A relaxation stops, often at its first step in the second functional, once it is predicted to gain under 4 meV more in the first or 8 meV in the second, and that gain is counted. One that runs out of steps may have up to 50 meV left. The size correction (after Kumagai and Oba) uses a static permittivity of 10.3 to 10.4 by axis.", "A shallow level's depth isn't the hybrid's own, since the model takes its mass and permittivity from the study in r²SCAN.", "The remaining notes are on the crystal's structure and ground state.", "A measured crystal that otherwise matches it is reported with a distortion to a lower symmetry, which the calculated one lacks.", "r²SCAN puts Cu's and Ag's filled d levels too high, so such a compound's gap is typically 0.6 to 1.1 eV too narrow, and can close."], "caution": "Some of these results are doubtful; see the notes after them.", "structure": {"cell": {"a": 6.229, "c": 15.446}, "sites": [["Ba", "3a", 0.4318, 0, "1/3"], ["Cu", "6c", 0.0684, 0.4218, 0.4221], ["Ge", "3b", 0.2886, 0, "5/6"], ["S", "6c", 0.0461, 0.5306, 0.0528], ["S", "6c", 0.0944, 0.7632, 0.498]], "relaxed_in": "r²SCAN", "starting_structure": "a measured one from the Crystallography Open Database"}, "values": {"host_band_gap_eV": 2.39, "stable_charges": [0, -1], "transition_levels": [{"charges": "0/-1", "above_valence_band_eV": 0.1, "below_conduction_band_eV": 2.29, "kind": "shallow acceptor"}]}, "ground_state": {"method": "r²SCAN", "program": "our DFT code", "energy_above_hull_meV_per_atom": 0, "magnetic_order": "none"}, "notes_on_the_results": {"notes": ["VASP then ran HSE06 on two of the defect's structures and on the perfect cell, with the atoms held. Those are the states that were stable in r²SCAN or might become so, and the hybrid hasn't tested any other charge. The valence-band top is the perfect cell's highest level, moved by r²SCAN's step from its k-point to the true top, and the gap of 2.4 eV is HSE06's by our DFT code.", "As the Fermi level rises through the gap, the defect's charge goes from 0 to −1. (0/−1) is shallow: no deeper state of its hole was found, and a hydrogen-like model with a calculated band mass of 0.77 free-electron masses binds it by roughly 0.098 eV. No positive state was found to be stable in the gap.", "Counting from the valence-band top, the study from r²SCAN's energies, in the same gap, has (0/−1) shallow, about 0.098 eV from the valence-band top by a hydrogen-like model.", "At a charge of −1, its 4 nearest S (at first 2.33 to 2.39 Å away) move about 0.05 Å outwards.", "In HSE06 some of the charge is in a band at a charge of 0, so that state is left out.", "These further numbers aren't settled. A state at a charge of 0 isn't counted, since some of the charge is in a band. If it is counted, then by HSE06's own states, at 0 and −1, (0/−1) lies 0.08 eV above the valence-band top. The energy of so spread a hole depends on the cell. At its one k-point, the perfect crystal's highest filled level lies 0.14 eV below the valence-band top, and the hole gains up to 0.08 eV by exchange with itself.", "The remaining notes are on the crystal's structure and ground state.", "The crystal's relaxation began in space group P3_1 with 24 atoms in the primitive cell, and ended within 0.03 Å of the higher symmetry of space group P3_121."], "on_the_method": {"known_error": "This sort of defect wasn't checked systematically, but donors' levels deeper than 0.1 eV were 0.3 eV from measured ones on average, and anion vacancies' 0.5 eV."}}, "run_times": {"this_property": ["Our DFT code, r²SCAN single point (24 atoms, 36 k-points): 27 s on 4 vCPUs (Intel Xeon Platinum 8259CL).", "Our DFT code, HSE06 single point with band energies (24 atoms, 36 k-points, bands at 1 k-point): 4.3 min on 16 vCPUs (AMD EPYC).", "Our DFT code, r²SCAN single point with band energies (24 atoms, 50 k-points, bands at 4 k-points): 38 s on 4 vCPUs (Intel Xeon Platinum 8488C).", "Our DFT code, r²SCAN DFPT Γ-point phonons, permittivity and Born charges with their ground state (24 atoms, 50 k-points, further k-points of its own for the field's response): 4.0 min on 16 vCPUs (AMD EPYC).", "pydefect, finite-size charge corrections, 7 runs: 2 to 3 s each on 4 vCPUs, summing to 17 s.", "Its runs, timed or not, include those on the perfect crystal, and the semilocal search for the defect's structures."]}}